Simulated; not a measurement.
{"formula": "RhSbTe", "space_group": "P2_13", "property": "electronic permittivity and Born charges", "method": {"name": "HSE06 perturbation theory, with the ions held, on the structure from r²SCAN", "program": "dft", "known_error": "In our tests of HSE06 on 19 crystals without moments, the electronic permittivity was typically 2% from the measured one, and at worst 35% too low."}, "notes": ["The indices and the reflectance, at normal incidence, hold well below the gap and above the vibrations, and the polarisability is by Clausius and Mossotti's relation.", "Tensors have x along a and y in the plane of a and b, and a Born tensor is that of the atom at its site's listed position, with a row for each direction of the field.", "The structure's stability wasn't tested in HSE06.", "The values leave out spin–orbit coupling."], "caution": "Some of these results are doubtful; see the notes after them.", "values": {"electronic_permittivity": 20.7, "refractive_index": 4.55, "principal_refractive_indices": [4.55, 4.55, 4.55], "birefringence": 0.0, "reflectance_below_the_gap": 0.409, "electronic_polarisability_Å3_per_formula_unit": 13.9, "electronic_permittivity_tensor": [[20.7, 0, 0], [0, 20.7, 0], [0, 0, 20.7]], "born_charges_e": [{"site": "Rh", "mean": -4.06, "tensor": [[-4.06, -1.22, -0.42], [-0.42, -4.06, -1.22], [-1.22, -0.42, -4.06]]}, {"site": "Sb", "mean": 3.36, "tensor": [[3.36, 0.37, 0.24], [0.24, 3.36, 0.37], [0.37, 0.24, 3.36]]}, {"site": "Te", "mean": 0.69, "tensor": [[0.69, 0.53, -0.14], [-0.14, 0.69, 0.53], [0.53, -0.14, 0.69]]}]}, "structure": {"cell": {"a": 6.448}, "sites": [["Rh", "4a", 0.0021, 0.0021, 0.0021], ["Sb", "4a", 0.6266, 0.6266, 0.6266], ["Te", "4a", 0.3738, 0.3738, 0.3738]], "relaxed_in": "r²SCAN", "starting_structure": "a calculated one from the Materials Project"}, "ground_state": {"method": "r²SCAN", "program": "dft", "energy_above_hull_meV_per_atom": 0, "magnetic_order": "none"}, "notes_on_the_results": {"notes": ["Where the gap without exact exchange is narrow or closed, as it is here, HSE06's electronic permittivity can be far off.", "The remaining notes are on the crystal's structure and ground state.", "Without spin–orbit coupling, a narrow gap in r²SCAN of a compound of Sb, Te, Hg or Tl can be too wide as well as too narrow."]}, "run_times": {"this_property": ["HSE06 single point (12 atoms, 32 k-points): 21 s on 16 vCPUs (AMD EPYC).", "HSE06 DFPT permittivity and Born charges with their ground state (12 atoms, 32 k-points, further k-points of its own for the field's response): 2.2 min on 32 vCPUs (AMD EPYC).", "Together these used 76 vCPU-minutes."]}}